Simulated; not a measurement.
{"formula": "TiFeGe2", "space_group": "P4/nmm", "property": "magnetic ground state among collinear orders", "method": {"name": "r²SCAN", "program": "dft", "known_error": "On metals of V to Ni other than oxides and halides in our tests, it told rightly whether a magnet has a net moment or is an antiferromagnet in 82 of 96, made strong magnets' net moments 14% too large on average, and gave moments to 13 of 22 that have no magnetic order. Its competing phases and elements may have used any of our builds. Put on one zero, their energies agreed within 0.13 meV per atom in nine of ten, but about one magnetic run in fifty ended in another state."}, "notes": ["The moments are spins alone, and a site's is that within a sphere whose radius is about 0.4 of its atom's shortest bond.", "A label such as Ge2 counts that element's sites, in the structure's order.", "r²SCAN puts the magnetic metals Cr, Fe and Co too low in energy beside many of their compounds, so one that has been made can seem unstable, most of all where that element is among its competing phases.", "Plain r²SCAN's moments in the antiferromagnetic metals that we tested were about right where the measured ones are large, but 1 to 2 μB too high where those are about 2 μB or less. Plain r²SCAN also gives moments, small or large, to many metals that have no magnetic order."], "caution": "Some of these results are doubtful; see the notes after them.", "structure": {"origin_choice": 2, "cell": {"a": 3.636, "c": 9.042}, "sites": [["Ti", "2c", 0.25, 0.25, 0.2721], ["Fe", "2a", 0.75, 0.25, 0], ["Ge", "2b", 0.75, 0.25, 0.5], ["Ge", "2c", 0.25, 0.25, 0.8108]], "relaxed_in": "r²SCAN", "starting_structure": "a guess, made by putting other elements into a known structure and scaling its cell"}, "values": {"magnetic_order": "antiferromagnetic", "kind_of_order_is_decided_in_this_method": true, "net_moment_μB_per_formula_unit": 0.0, "site_moments_μB": {"Ti": [0.08, -0.08], "Fe": [2.83, -2.83], "Ge2": [0.04, -0.04]}, "list_of_orders": [{"order": "the ground state's order (spins opposed in none of the Fe–Fe pairs at 2.57 Å and all at 9.02 Å)", "energy_meV_per_magnetic_atom": -3.3}, {"order": "spins opposed in none of the Fe–Fe pairs at 2.57 Å and half at 9.02 Å", "energy_meV_per_magnetic_atom": -0.4}, {"order": "parallel spins", "energy_meV_per_magnetic_atom": 0}, {"order": "spins opposed in 1/4 of the Fe–Fe pairs at 2.57 Å and all at 9.02 Å", "energy_meV_per_magnetic_atom": 104}, {"order": "spins opposed in all of the Fe–Fe pairs at 2.57 Å and all at 9.02 Å", "energy_meV_per_magnetic_atom": 442}]}, "ground_state": {"method": "r²SCAN", "program": "dft", "energy_above_hull_meV_per_atom": 35}, "notes_on_the_results": {"notes": ["By their coarse meshes of k-points, the list's energies can be several meV off.", "Spins are parallel out to 8.13 Å, and opposed in all of the Fe–Fe pairs at 9.04 Å and in none at 9.27 Å. The spins form alternating (001) layers, 9.0 Å apart.", "This is the lowest state found from 12 collinear starts. The list's distances and energies, per Fe, are from rougher runs with fewer k-points, on the structure relaxed from parallel spins. With the two compared states relaxed and with the full k-points, this state lies 5.4 meV per Fe below parallel spins. The list leaves out further states, from +200 up."]}}